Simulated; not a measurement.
{"formula": "Ag6Te2Se", "space_group": "C2/c", "property": "plasma frequency and Fermi velocity", "method": {"name": "r²SCAN+rVV10", "program": "The DFT code and BoltzTraP2 26.3.1", "known_error": "In our tests on 28 metals, its plasma frequencies missed the measured ones by 13% in the median and were mostly too high, most of all in the magnets Fe and FeSn, at 1.7 and 2.6 times the measured."}, "notes": ["The remaining notes are on the crystal's structure and ground state.", "The ground state's band edges weren't searched for again with spin–orbit coupling, so its gap with that may be too wide. The ground state's two gaps alone don't show whether spin–orbit coupling has inverted the bands.", "r²SCAN+rVV10 puts Cu's and Ag's filled d levels too high, so such a compound's gap is typically 0.6 to 1.1 eV too narrow, and can close."], "caution": "Some of these results are doubtful; see the notes after them.", "structure": {"cell": {"a": 11.947, "b": 13.811, "c": 4.949, "beta": 98.22}, "sites": [["Ag", "8f", 0.0685, 0.175, 0.5359], ["Ag", "8f", 0.1978, 0.2968, 0.2454], ["Ag", "8f", 0.1156, 0.3771, 0.7314], ["Te", "8f", 0.1576, 0.0975, 1.0682], ["Se", "4e", 0, 0.4056, 0.25]], "relaxed_in": "r²SCAN+rVV10", "starting_structure": "a calculated one from the Alexandria database"}, "values": {"plasma_frequency_eV": null, "rms_fermi_velocity_1e5_m_per_s": null, "resistivity_times_mean_free_path_1e-16_ohm_m2": null}, "ground_state": {"method": "r²SCAN+rVV10", "program": "dft", "energy_above_hull_meV_per_atom": 67, "magnetic_order": "none"}, "notes_on_the_results": {"notes": ["The sums over the Fermi surface are at 300 K, without spin–orbit coupling. The plasma frequency is Drude's, unscreened. All electrons are taken to have one mean free path λ, which isn't calculated. Correlations that make electrons heavier are left out. The figures below failed a check, so they are only a guide, and aren't given as values.", "The plasma frequency is 0.61 eV at 6° from the normal to the ab plane, 0.35 at 6° from a and 0.22 along b, with a root mean square of 0.42. The root-mean-square velocity is 3.30 × 10⁵ m/s. On their own k-mesh, these sums have 0.014 states per eV and atom at the Fermi level.", "The resistivity times λ is 509 × 10⁻¹⁶ Ω m² at 2° from the normal to the ab plane, 1300 at 2° from a and 4000 along b, with a harmonic mean of 998. A product of over 999 isn't given as a value, since it is only rough, and the k-mesh's noise can make it far too low.", "With under 0.02 states per eV and atom at the Fermi level the sums are unsure, since the k-meshes may miss or misjudge such small pockets of carriers.", "These figures aren't settled: between the two densest k-meshes that were used, the lowest, the middle and the highest plasma frequency differ by 0.01, 0.02 and 0.04 eV, and their root mean square by 6%.", "A check of the slopes at some points suggests that the interpolation makes the plasma frequency about 4% too low.", "The remaining notes are on the crystal's structure and ground state.", "The crystal's relaxation moved far from the starting structure.", "Another structure of this formula, one from Alexandria in space group C2/m, lies 24 meV per atom below the crystal."]}, "run_times": {"this_property": ["r²SCAN+rVV10 single point with band energies, 29 runs (18 atoms, 135 k-points): from 36 s (bands at 63 k-points) to 2.4 min (bands at 653 k-points) on 16 vCPUs, summing to 44 min.", "BoltzTraP2, band interpolation and Boltzmann transport, 5 runs (18 atoms, 4 bands): from 2 s (63 irreducible k-points) to 53 s (2,963 irreducible k-points) on 4 vCPUs, summing to 66 s.", "BoltzTraP2, band interpolation and Boltzmann transport (18 atoms, 4 bands, 9,141 irreducible k-points): 3.2 min on 32 vCPUs (Intel Xeon).", "Together these used 13 vCPU-hours."]}}